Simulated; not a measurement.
{"formula": "Ni3OF5", "space_group": "P2_1", "property": "altermagnetism and spin splitting", "method": {"name": "r²SCAN+U (U = 2.4 eV on Ni)", "program": "dft", "known_error": "Its classing of a given order agreed with a second analysis for all 137 antiferromagnets in our tests, and r²SCAN overstated the largest splitting by 40% in the one metal that we set against photoemission (Yang et al., arXiv:2405.12575)."}, "notes": ["These values belong to the calculated collinear order, which may well not be the real one, and another order would have others.", "The remaining notes are on the crystal's structure and ground state.", "In our tests on five chlorides and bromides, the gap in r²SCAN with a U was up to 1.5 eV too narrow. We have tested no fluoride, whose gap may be several eV too narrow.", "r²SCAN+U can choose the wrong magnetic order, or give one to a crystal that really has none."], "caution": "Some of these results are doubtful; see the notes after them.", "structure": {"cell": {"a": 5.575, "b": 4.639, "c": 7.697, "beta": 93.9}, "sites": [["Ni", "2a", 0.0763, 0, 0.3307], ["Ni", "2a", 0.2518, 0.5015, 0.9914], ["Ni", "2a", 0.412, 0.9791, 0.6682], ["O", "2a", 0.2133, 0.6898, 0.7666], ["F", "2a", 0.0442, 0.7867, 0.1023], ["F", "2a", 0.1219, 0.1934, 0.5636], ["F", "2a", 0.2856, 0.2946, 0.2258], ["F", "2a", 0.3809, 0.7939, 0.4295], ["F", "2a", 0.453, 0.1913, 0.8975]], "relaxed_in": "r²SCAN+U (U = 2.4 eV on Ni)", "starting_structure": "a calculated one from the Alexandria database"}, "values": {"is_altermagnet": true, "largest_spin_moment_within_a_sphere_μB": 1.79, "wave_type": "d", "mean_splitting_in_the_top_1_eV_of_filled_states_eV": 0.033, "mean_splitting_in_the_bottom_1_eV_of_empty_states_eV": 0.006, "largest_splitting_in_those_filled_states_eV": 0.161, "is_clearly_below_other_sorts_of_order": false, "best_other_order_less_best_altermagnet_meV_per_magnetic_atom": 0.3}, "ground_state": {"method": "r²SCAN+U", "program": "dft", "energy_above_hull_meV_per_atom": 68, "magnetic_order": "antiferromagnetic"}, "notes_on_the_results": {"notes": ["In the calculated order, spins are parallel out to 2.98 Å, and opposed in all of the Ni1–Ni3 pairs at 3.10 Å and in all of the Ni2–Ni3 pairs at 3.12 Å. An element's sites are numbered as they come in the structure. The real crystal's pattern can be another.", "It is an altermagnet, of d-wave type. No translation or inversion takes one spin's atoms to the other's, but a twofold screw rotation does. So the two spins' bands are split, with a sign that changes across two surfaces through Γ. Of the orders that were searched, the best that isn't an altermagnet lies within 0.5 meV per Ni of it, which is too close to rank. That compares the best order of each sort on the structure and k-points of the search's rougher runs, and so leaves out what each gains by relaxing. An order that alternates from cell to cell is no altermagnet. For each of the 7 distinct ways to double the cell, the one that is most like this order was also run, with no atom moved from this order's own relaxed structure. The lowest of those, which alternates across the (110) planes, lies 18 meV per Ni higher. The energy that is given for the best other order counts the lowest of the doubled cells too.", "The splittings leave out spin–orbit coupling, and are between each band and the same band of the other spin at its k-point. A mean splitting is over a mesh of 1,009 k-points that is skewed to keep off the planes where symmetry allows no splitting. The largest splitting found in the top 1 eV of the filled states is 0.16 eV, between −0.41 and −0.25 eV from the valence top, at a point near k = (0.26, 0.24, −0.4). Bands are paired in order of energy, which understates a splitting where they cross. Here k is in the reciprocal axes of the conventional cell."]}, "run_times": {"this_property": ["r²SCAN+U single point with band energies, 2 runs (18 atoms, 196 k-points, bands at 252 k-points, spin-polarised): 2.0 to 2.4 min each on 16 vCPUs (Intel Xeon).", "r²SCAN+U single point, 8 runs (spin-polarised): from 43 s to 1.7 min (both of those: 36 atoms, 64 k-points) on 16 vCPUs (Intel Xeon), summing to 9.5 min.", "Together these used 3.7 vCPU-hours."]}}